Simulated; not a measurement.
{"series": "Ions by the loss of X from CBr2X2, in the gas", "what_changes": "the ligand X", "about": "These values are gathered from the members' own records, and the series may have further members that aren't given here. A pair of members is compared in the methods that have both. The methods disagree on it if two put it in opposite orders, each by more than any stated margin, and it's otherwise too close to tell if one is within that margin. Signs are counted likewise. A percentage is null where the mean size is within the margin. Agreement between methods doesn't show that they're right.", "quantities": [{"quantity": "the threshold at 0 K of dissociative attachment, with the electron on what is lost, in eV", "methods_and_checks": ["A threshold is the least energy that an electron has to bring for the parts at rest, with no barrier or resonance calculated, and a negative one means that the step gives out energy. Single points in PySCF, in a triple-zeta basis with diffuse functions (quadruple zeta for CCSD(T)), on ωB97X-D3(BJ) structures, with a shared spin–orbit shift and, unless the value is vertical, zero-point energy. A member may never have been made. Each ion has the lowest form that any start reached. Other isomers weren't searched for, and may lie lower. Thresholds of attachment aren't checked against measurements."], "members": [{"member": "e⁻ + CH2Br2 → CHBr2 + H⁻ (X = H)", "ωB97M-V": 3.36, "PBE0-D3(BJ)": 3.37, "r²SCAN-D4": 3.21, "B2GP-PLYP-D3(BJ)": 3.53, "CCSD(T)": 3.4}, {"member": "e⁻ + CF2Br2 → CFBr2 + F⁻ (X = F)", "ωB97M-V": 1.56, "PBE0-D3(BJ)": 1.47, "r²SCAN-D4": 1.42, "B2GP-PLYP-D3(BJ)": 1.37, "CCSD(T)": 1.48}, {"member": "e⁻ + CCl2Br2 → CClBr2 + Cl⁻ (X = Cl)", "ωB97M-V": -0.65, "PBE0-D3(BJ)": -0.73, "r²SCAN-D4": -0.85, "B2GP-PLYP-D3(BJ)": -0.68, "CCSD(T)": -0.63}, {"member": "e⁻ + CBr2I2 → CBr2I + I⁻ (X = I)", "ωB97M-V": -1.34, "PBE0-D3(BJ)": -1.43, "r²SCAN-D4": -1.6, "B2GP-PLYP-D3(BJ)": -1.23, "CCSD(T)": -1.32}], "agreement": {"margin": 0.05, "all methods": {"on_each_member's_sign": {"agree": 4, "disagree": 0}, "on_each_pair's_order": {"agree": 6, "disagree": 0}}, "PBE0-D3(BJ) against ωB97M-V": {"on_each_member's_sign": {"agree": 4, "disagree": 0}, "on_each_pair's_order": {"agree": 6, "disagree": 0}, "mean_difference": -0.0625, "mean_absolute_difference_as_percent_of_the_mean_size": 3.9, "mean_absolute_difference_in_changes_between_members_as_percent_of_their_mean_size": 1.9}, "r²SCAN-D4 against ωB97M-V": {"on_each_member's_sign": {"agree": 4, "disagree": 0}, "on_each_pair's_order": {"agree": 6, "disagree": 0}, "mean_difference": -0.188, "mean_absolute_difference_as_percent_of_the_mean_size": 10.9, "mean_absolute_difference_in_changes_between_members_as_percent_of_their_mean_size": 2.5}, "B2GP-PLYP-D3(BJ) against ωB97M-V": {"on_each_member's_sign": {"agree": 4, "disagree": 0}, "on_each_pair's_order": {"agree": 6, "disagree": 0}, "mean_difference": 0.015, "mean_absolute_difference_as_percent_of_the_mean_size": 7.2, "mean_absolute_difference_in_changes_between_members_as_percent_of_their_mean_size": 7.5}, "CCSD(T) against ωB97M-V": {"on_each_member's_sign": {"agree": 4, "disagree": 0}, "on_each_pair's_order": {"agree": 6, "disagree": 0}, "mean_difference": 0.0, "mean_absolute_difference_as_percent_of_the_mean_size": 2.3, "mean_absolute_difference_in_changes_between_members_as_percent_of_their_mean_size": 2.2}}}, {"quantity": "the threshold at 0 K of dissociative ionisation, in eV", "methods_and_checks": ["A threshold is the least energy that an electron has to bring for the parts at rest, with no barrier or resonance calculated, and a negative one means that the step gives out energy. Single points in PySCF, in a triple-zeta basis with diffuse functions (quadruple zeta for CCSD(T)), on ωB97X-D3(BJ) structures, with a shared spin–orbit shift and, unless the value is vertical, zero-point energy. A member may never have been made. Each ion has the lowest form that any start reached. Other isomers weren't searched for, and may lie lower. The check that follows covers only the members that are marked as within it. On 16 measured thresholds of dissociative ionisation (of halomethanes, three hydrides and three carbonyls), ωB97M-V is off by a mean of 0.25 eV (2.1%), which passes the limit of 3% that was set beforehand, as do its trends."], "members": [{"member": "e⁻ + CH2Br2 → CHBr2⁺ + H + 2 e⁻ (X = H)", "note": "It's within the check.", "ωB97M-V": 12.17, "PBE0-D3(BJ)": 12.07, "r²SCAN-D4": 12.0, "B2GP-PLYP-D3(BJ)": 12.07, "CCSD(T)": 12.2}, {"member": "e⁻ + CF2Br2 → CFBr2⁺ + F + 2 e⁻ (X = F)", "note": "It's within the check.", "ωB97M-V": 12.83, "PBE0-D3(BJ)": 12.72, "r²SCAN-D4": 12.74, "B2GP-PLYP-D3(BJ)": 12.69, "CCSD(T)": 12.84}, {"member": "e⁻ + CCl2Br2 → CClBr2⁺ + Cl + 2 e⁻ (X = Cl)", "note": "It's within the check.", "ωB97M-V": 10.78, "PBE0-D3(BJ)": 10.69, "r²SCAN-D4": 10.58, "B2GP-PLYP-D3(BJ)": 10.65, "CCSD(T)": 10.79}, {"member": "e⁻ + CBr2I2 → CBr2I⁺ + I + 2 e⁻ (X = I)", "note": "It's within the check.", "ωB97M-V": 9.27, "PBE0-D3(BJ)": 9.24, "r²SCAN-D4": 9.06, "B2GP-PLYP-D3(BJ)": 9.27, "CCSD(T)": 9.3}], "agreement": {"margin": 0.05, "all methods": {"on_each_member's_sign": {"agree": 4, "disagree": 0}, "on_each_pair's_order": {"agree": 6, "disagree": 0}}, "PBE0-D3(BJ) against ωB97M-V": {"on_each_member's_sign": {"agree": 4, "disagree": 0}, "on_each_pair's_order": {"agree": 6, "disagree": 0}, "mean_difference": -0.0825, "mean_absolute_difference_as_percent_of_the_mean_size": 0.7, "mean_absolute_difference_in_changes_between_members_as_percent_of_their_mean_size": 2.1}, "r²SCAN-D4 against ωB97M-V": {"on_each_member's_sign": {"agree": 4, "disagree": 0}, "on_each_pair's_order": {"agree": 6, "disagree": 0}, "mean_difference": -0.167, "mean_absolute_difference_as_percent_of_the_mean_size": 1.5, "mean_absolute_difference_in_changes_between_members_as_percent_of_their_mean_size": 3.2}, "B2GP-PLYP-D3(BJ) against ωB97M-V": {"on_each_member's_sign": {"agree": 4, "disagree": 0}, "on_each_pair's_order": {"agree": 6, "disagree": 0}, "mean_difference": -0.0925, "mean_absolute_difference_as_percent_of_the_mean_size": 0.8, "mean_absolute_difference_in_changes_between_members_as_percent_of_their_mean_size": 3.7}, "CCSD(T) against ωB97M-V": {"on_each_member's_sign": {"agree": 4, "disagree": 0}, "on_each_pair's_order": {"agree": 6, "disagree": 0}, "mean_difference": 0.02, "mean_absolute_difference_as_percent_of_the_mean_size": 0.2, "mean_absolute_difference_in_changes_between_members_as_percent_of_their_mean_size": 0.7}}}, {"quantity": "the threshold at 0 K of dissociative attachment, with the electron on what remains, in eV", "methods_and_checks": ["A threshold is the least energy that an electron has to bring for the parts at rest, with no barrier or resonance calculated, and a negative one means that the step gives out energy. Single points in PySCF, in a triple-zeta basis with diffuse functions (quadruple zeta for CCSD(T)), on ωB97X-D3(BJ) structures, with a shared spin–orbit shift and, unless the value is vertical, zero-point energy. A member may never have been made. Each ion has the lowest form that any start reached. Other isomers weren't searched for, and may lie lower. Thresholds of attachment aren't checked against measurements."], "members": [{"member": "e⁻ + CH2Br2 → CHBr2⁻ + H (X = H)", "ωB97M-V": 2.44, "PBE0-D3(BJ)": 2.42, "r²SCAN-D4": 2.33, "B2GP-PLYP-D3(BJ)": 2.43, "CCSD(T)": 2.39}, {"member": "e⁻ + CF2Br2 → CFBr2⁻ + F (X = F)", "ωB97M-V": 2.56, "PBE0-D3(BJ)": 2.52, "r²SCAN-D4": 2.43, "B2GP-PLYP-D3(BJ)": 2.46, "CCSD(T)": 2.45}, {"member": "e⁻ + CCl2Br2 → CClBr2⁻ + Cl (X = Cl)", "ωB97M-V": 0.74, "PBE0-D3(BJ)": 0.73, "r²SCAN-D4": 0.56, "B2GP-PLYP-D3(BJ)": 0.67, "CCSD(T)": 0.6}, {"member": "e⁻ + CBr2I2 → CBr2I⁻ + I (X = I)", "ωB97M-V": -0.73, "PBE0-D3(BJ)": -0.68, "r²SCAN-D4": -0.92, "B2GP-PLYP-D3(BJ)": -0.62, "CCSD(T)": -0.8}], "agreement": {"margin": 0.05, "all methods": {"on_each_member's_sign": {"agree": 4, "disagree": 0}, "on_each_pair's_order": {"agree": 5, "disagree": 0, "too_close_to_tell": 1}}, "PBE0-D3(BJ) against ωB97M-V": {"on_each_member's_sign": {"agree": 4, "disagree": 0}, "on_each_pair's_order": {"agree": 6, "disagree": 0}, "mean_difference": -0.005, "mean_absolute_difference_as_percent_of_the_mean_size": 1.9, "mean_absolute_difference_in_changes_between_members_as_percent_of_their_mean_size": 2.4}, "r²SCAN-D4 against ωB97M-V": {"on_each_member's_sign": {"agree": 4, "disagree": 0}, "on_each_pair's_order": {"agree": 6, "disagree": 0}, "mean_difference": -0.152, "mean_absolute_difference_as_percent_of_the_mean_size": 9.4, "mean_absolute_difference_in_changes_between_members_as_percent_of_their_mean_size": 2.5}, "B2GP-PLYP-D3(BJ) against ωB97M-V": {"on_each_member's_sign": {"agree": 4, "disagree": 0}, "on_each_pair's_order": {"agree": 5, "disagree": 0, "too_close_to_tell": 1}, "mean_difference": -0.0175, "mean_absolute_difference_as_percent_of_the_mean_size": 4.5, "mean_absolute_difference_in_changes_between_members_as_percent_of_their_mean_size": 6.0}, "CCSD(T) against ωB97M-V": {"on_each_member's_sign": {"agree": 4, "disagree": 0}, "on_each_pair's_order": {"agree": 6, "disagree": 0}, "mean_difference": -0.0925, "mean_absolute_difference_as_percent_of_the_mean_size": 5.7, "mean_absolute_difference_in_changes_between_members_as_percent_of_their_mean_size": 2.7}}}]}